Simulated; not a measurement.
{"formula": "MnSiO3", "space_group": "C2/c", "property": "surface energy and band edges", "of": {"face": "(0 0 1)", "termination": "O, with O at 0.52 Å and O at 0.63 Å beneath it as cut"}, "method": {"name": "r²SCAN+U (U = 1.7 eV on Mn) on a slab", "program": "dft"}, "notes": ["The cut breaks 8.7 Mn–O (2.05 to 2.14 Å) and 4.4 Si–O (1.65 Å) bonds per nm², for the two new faces together.", "With a U, the d or f electrons at a face may have several states, and no other was sought.", "The slab is bare and stoichiometric. A learned potential (PET-OMat) chose its cut and starting positions, from which r²SCAN+U relaxed it, with its middle held.", "The remaining notes are on the crystal's structure and ground state.", "In our tests on oxides of divalent Mn or Ni, the gap in r²SCAN with a U was mostly too narrow, by up to 1.8 eV.", "r²SCAN+U can choose the wrong magnetic order, or give one to a crystal that really has none."], "caution": "Some of these results are doubtful; see the notes after them.", "structure": {"cell": {"a": 9.917, "b": 9.253, "c": 5.362, "beta": 109.28}, "sites": [["Mn", "4e", 0, 0.1018, 0.25], ["Mn", "4e", 0, 0.742, 0.25], ["Si", "8f", 0.2022, 0.4142, 0.2308], ["O", "8f", 0.1245, 0.0892, 0.661], ["O", "8f", 0.1258, 0.2611, 0.1393], ["O", "8f", 0.1477, 0.4832, 0.4637]], "relaxed_in": "r²SCAN+U (U = 1.7 eV on Mn)", "starting_structure": "a calculated one from the Materials Project", "slab": {"atoms": 80, "thickness_A": 20.2, "surface_cell": {"a": 6.78, "b": 6.78, "gamma": 94.0}}}, "values": {"surface_energy_J_per_m2": null, "ionisation_energy_eV": null, "electron_affinity_eV": null}, "ground_state": {"method": "r²SCAN+U", "program": "dft", "energy_above_hull_meV_per_atom": 5, "magnetic_order": "antiferromagnetic"}, "notes_on_the_results": {"notes": ["More than 3.5 Å below the face, neighbouring atoms move 0.7 Å against each other as the slab relaxes, so it may no longer be a piece of this crystal. So its figures are unreliable, and none is given as a value.", "The remaining notes are on the crystal's structure and ground state.", "The crystal lies 5 meV per atom above another structure of this formula, a measured one (COD 1544673) in space group P-1."], "on_the_method": {"known_error": "None applies, since it gives no value."}}, "run_times": {"this_property": ["The learned potential PET-OMat, first guess at the structure, which DFT may not use (20 atoms): 7 s on 4 vCPUs (AMD EPYC).", "The learned potential PET-OMat, screening and relaxations of candidate slabs, 3 runs (at most 96 atoms): from 1.7 min (1 face) to 8.6 min (14 faces) on 16 vCPUs, summing to 12 min.", "r²SCAN+U relaxation in a fixed cell, 6 runs (spin-polarised, cell with vacuum): from 46 s (60 atoms, 6 k-points, 6 steps) to 3.4 min (80 atoms, 9 k-points, 11 steps) on 16 vCPUs, summing to 9.2 min.", "r²SCAN+U single point, 5 runs (spin-polarised): from 21 s (20 atoms, 45 k-points) to 2.0 min (60 atoms, 12 k-points, cell with vacuum) on 4 vCPUs, summing to 6.5 min.", "r²SCAN+U single point, 6 runs (spin-polarised, cell with vacuum): from 23 s (40 atoms, 6 k-points) to 87 s (80 atoms, 9 k-points) on 16 vCPUs (AMD EPYC), summing to 5.2 min.", "r²SCAN+U single point with band energies, 3 runs (spin-polarised, cell with vacuum): from 2.4 min (60 atoms, 12 k-points, bands at 29 k-points) to 3.0 min (80 atoms, 9 k-points, bands at 20 k-points) on 16 vCPUs (AMD EPYC), summing to 8.2 min.", "r²SCAN+U single point with band energies, 2 runs (20 atoms, bands at 1 k-point, spin-polarised): 17 s (24 k-points) and 25 s (36 k-points) on 4 vCPUs (AMD EPYC).", "HSE06 single point with band energies (20 atoms, 24 k-points, bands at 1 k-point, spin-polarised): 55 s on 16 vCPUs (AMD EPYC).", "HSE06 single point, 2 runs (6 k-points, spin-polarised, cell with vacuum): 12 min (40 atoms) and 47 min (60 atoms) on 16 vCPUs (AMD EPYC).", "Together these used 26 vCPU-hours.", "These runs were for 3 cuts of its faces together."]}}